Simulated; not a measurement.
{"formula": "Mg2InGa9", "space_group": "P4/mmm", "property": "orbital make-up of the electronic states", "method": {"name": "r²SCAN, with Löwdin's projections of the states", "program": "our DFT code", "known_error": "In our tests on 61 crystals, our DFT code and VASP agreed within 0.05 eV on a centre and 1 point on a share nine times in ten, but another choice of orbitals often changes a share by 10 to 60% of itself, and typically moves a centre by 0.1 eV, or by 0.3 for an early metal's d and 0.7 for a metal's p."}, "notes": ["Our DFT code projects the states on free atoms' orbitals, made orthogonal by Löwdin's method, and our own script averages over energy, so counts and shares are approximate.", "A shell's centre is the mean energy of the middle 80% of its filled states, over all its element's atoms, and its marks are the means around their 10% and 90% points. Its count includes its share of the bonds, so a formally empty shell has one too.", "Energies are from the Fermi level, and states are counted down to −17 eV. A shell may have gaps between its marks, so its centre is a mean and needn't be a level. Weight in a distant band can pull a mark far out, and the centre too.", "Densities of states are of both spins, and are converged to about 5%, except beside narrow peaks and in dips. Those at the Fermi level are averaged over about 0.1 eV, so beside a steep edge they take in its tail.", "The rest of the states lies in shells that aren't named, such as most elements' outer s, or in no orbital, as between the atoms. Most metals' empty p shells aren't projected on, so their neighbours' counts and shares take in part of that weight.", "These states are calculated without spin–orbit coupling, which would split In 5p."], "values": {"filled_shells": {"In 5s": {"electrons_per_atom": 1.1, "centre_eV": -4.76, "lower_mark_eV": -9.7, "upper_mark_eV": -0.8}, "In 5p": {"electrons_per_atom": 1.7, "centre_eV": -4.8, "lower_mark_eV": -9.5, "upper_mark_eV": -0.9}, "Ga 4s": {"electrons_per_atom": 1.3, "centre_eV": -5.47, "lower_mark_eV": -9.8, "upper_mark_eV": -1.2}, "Ga 4p": {"electrons_per_atom": 2.0, "centre_eV": -3.97, "lower_mark_eV": -8.7, "upper_mark_eV": -0.7}}, "states_at_the_fermi_level_per_eV_per_atom": 0.34, "mean_states_per_eV_per_atom_in_ranges_from_the_fermi_level": {"−1.5 to 0 eV": 0.35, "−0.3 to 0 eV": 0.34, "0 to 0.3 eV": 0.36, "0 to 1.5 eV": 0.38}, "shares_at_the_fermi_level_percent": {"Ga 4p": 59, "Ga 4s": 25, "In 5p": 5, "In 5s": 3, "the rest": 7}, "states_at_the_fermi_level_per_eV_per_atom_of_its_element": {"In 5s": 0.13, "In 5p": 0.2, "Ga 4s": 0.11, "Ga 4p": 0.27}}, "structure": {"cell": {"a": 4.17, "c": 12.847}, "sites": [["Mg", "2g", 0, 0, 0.3399], ["In", "1a", 0, 0, 0], ["Ga", "1c", 0.5, 0.5, 0], ["Ga", "2e", 0, 0.5, 0.5], ["Ga", "2h", 0.5, 0.5, 0.3395], ["Ga", "4i", 0, 0.5, 0.1776]], "relaxed_in": "r²SCAN", "starting_structure": "a calculated one from the Alexandria database"}, "ground_state": {"method": "r²SCAN", "program": "our DFT code", "energy_above_hull_meV_per_atom": 104, "magnetic_order": "none"}, "notes_on_the_results": {"notes": ["Within 1.5 eV of the Fermi level the density of states, per eV and atom and averaged over about 0.1 eV, is highest (0.41) at +1.10 eV. Within 1.5 eV of the Fermi level it is lowest (0.32) at −0.35 eV."]}, "run_times": {"this_property": ["Our DFT code, r²SCAN single point with density of states (12 atoms, 243 k-points, 1,280-point k-mesh for the density of states): 18 s on 16 vCPUs (AMD EPYC)."]}}